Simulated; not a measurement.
{"material": "amorphous SiO₂/largely crystalline HfO₂ with an oxide layer of 75% Ho and 25% U", "family": "dipole layers between amorphous silica and largely crystalline hafnia", "design": {"dopant": "U", "codopant": "Ho", "share": 75}, "added_cations_1e14_per_cm2": {"Ho": 5.44, "U": 1.81}, "method": "Learned potentials made this structure. NEP89 quenched the two films, and PET-MAD relaxed them, and then, with every mass set to 25 u, melted the middle of the stack at 5000 K, held it at 3200 K for 4.5 ps, cooled it to 1400 K in 9 ps and then to 100 K, and relaxed it. r²SCAN in our DFT code at 500 eV (PAW, Γ point, dipole correction) then relaxed it for up to 12 steps, towards 0.12 eV/Å. Atoms tagged 0 stayed where the potentials put them, and those tagged 2 moved as one body. The undoped stacks' and crystalline oxides' values were calculated beforehand in our DFT code, with the same PAW files. A threshold shift is the vacuum step of a blank, which is the same stack with a layer of HfO₂, less this stack's. The learned potential is poor for open 4f shells, so it melted Y in place of Ho, and only the DFT relaxation tells the two apart. There Ho is trivalent, with its 4f electrons held in the core, so their levels are left out of the gap.", "check_against_measurements": "This method missed its check: for six elements, differences between mean shifts were 0.32 V off, where 0.25 was allowed and predicting no change gives 0.44. That supports a large change's direction, and not its size. The other quantities are unchecked. No measured shift was compared for Ho. No measured shift was compared for U.", "limits": "There is no silicon channel, gate metal or fixed charge, and the layer was put at the interface by hand. The potentials have no explicit long-range electrostatics. PET-MAD's energies favour large dipoles more than r²SCAN's do, so it probably exaggerates differences between layers. The slab's free faces can set its gap. The melt's height is fixed by an assumed volume for each oxide, which the added thickness mostly repeats.", "note": "This is one small glass. Its step scatters from glass to glass by 0.6 to 1.2 V, depending on the layer, so only the mean of many is a prediction. A state's shares are as our DFT code divides it among the atoms, and another division would give other shares.", "caution": "Some of these results are doubtful; see the notes after them.", "zero_of_the_shifts": "The blank only adds HfO₂ to HfO₂, which should shift nothing, yet its vacuum step lies 0.26 ± 0.05 V from that of the stack with no layer, for an unknown cause. So the zero of these shifts is unsure by about that much, and those from the blank were mostly more negative than the measured ones. This layer's mean shift is negative from the blank and positive from the stack with no layer, so the calculation doesn't show which way it moves a threshold.", "threshold_shift_of_all_cells_V": {"mean": -0.225, "standard_error": 0.073, "cells": 126, "mean_from_the_stack_with_no_layer": 0.042}, "r2SCAN": {"vacuum_step_hafnia_less_silica_eV": -0.476, "slab_gap_eV": 1.882, "highest_filled_state_shares": {"Si": 0.0, "O": 0.95, "Hf": 0.04, "U": 0.0, "Ho": 0.0}, "lowest_empty_state_shares": {"Si": 0.0, "O": 0.11, "Hf": 0.01, "U": 0.89, "Ho": 0.0}, "threshold_shift_V": -0.929, "largest_force_left_eV_per_angstrom": 0.087, "dopants": {"Ho": {"effective_coordination_number": 5.0, "oxygen_bond_angstrom": 2.242, "share_of_its_oxygens_on_Si": 0.41, "share_of_its_oxygens_on_Hf": 0.56}, "U": {"effective_coordination_number": 3.88, "oxygen_bond_angstrom": 1.99, "share_of_its_oxygens_on_Si": 0.1, "share_of_its_oxygens_on_Hf": 0.7}}, "Si_O_Si_bridges": 43, "oxygens_on_one_Si": 10, "O_O_bonds": 0}, "structure_from_the_learned_potentials": {"cell_angstrom": [10.5, 10.5, 29.0], "elements": "Si O Si O O Si Si O Si O O O O Si O Si O O O O Si O Si O O Si Si Si O O O O Si O O Si O O O Si O O O Si O Si O O O O O O O Si Si O O O O O O O Si Si Si O Si O O Si O O O Hf O O O Hf Hf O Hf O O O O O O O O O O Hf O O O Hf O O O Hf O O O O O Hf O O O Hf O Hf O Hf Hf O Hf O O O O O Hf Hf O Hf Hf O O O Hf O Hf Hf O O Hf O O O Hf O Hf Hf U O Ho O O O Ho Ho O O O O Ho Ho Ho O O O O O O U O", "tags": "00001100011011111111101000011110101011010100110101001100111000000000110012211121221212212221111111212211222122122122121112221111221221122122211111111111111111111111111", "positions_angstrom": [[4.75, 7.036, 8.398], [2.42, 5.132, 5.652], [0.911, 1.338, 5.917], [9.968, 1.146, 5.148], [8.393, 2.97, 11.005], [7.375, 5.662, 9.1], [4.015, 5.354, 6.03], [6.361, 6.863, 8.608], [9.177, 10.267, 5.581], [10.141, 8.369, 9.382], [3.515, 9.543, 14.729], [8.077, 5.046, 7.751], [0.609, 2.562, 11.512], [4.687, 1.273, 11.048], [5.573, 2.685, 11.202], [10.163, 8.742, 12.885], [2.408, 4.182, 10.272], [9.855, 7.303, 12.24], [4.695, 0.826, 9.452], [2.212, 8.588, 9.219], [1.323, 4.624, 9.1], [4.184, 5.686, 7.639], [2.961, 8.216, 10.613], [8.884, 2.545, 7.863], [4.571, 6.675, 5.242], [6.017, 2.934, 6.005], [1.333, 4.062, 6.246], [6.938, 2.91, 10.314], [2.379, 7.073, 11.582], [2.259, 3.754, 15.462], [3.322, 9.531, 11.394], [9.097, 10.41, 7.221], [9.886, 3.549, 11.042], [2.568, 8.235, 5.261], [3.108, 1.765, 11.374], [8.727, 3.839, 6.89], [8.788, 9.283, 13.578], [7.067, 1.556, 9.417], [7.56, 3.459, 5.8], [8.87, 6.075, 11.94], [10.188, 4.301, 6.252], [1.919, 0.716, 16.694], [1.618, 2.688, 5.411], [0.97, 7.788, 8.614], [1.208, 6.2, 8.846], [9.526, 9.586, 10.314], [4.386, 8.223, 7.338], [6.554, 4.372, 9.693], [6.209, 0.022, 7.257], [9.739, 0.564, 9.593], [0.701, 8.116, 7.079], [10.209, 9.089, 5.061], [10.383, 4.052, 9.568], [2.143, 3.07, 11.463], [6.171, 10.5, 5.627], [0.667, 1.459, 7.517], [8.283, 6.133, 10.376], [2.51, 4.001, 12.745], [4.235, 7.266, 9.926], [5.818, 1.536, 5.166], [7.659, 10.104, 5.051], [1.819, 3.884, 7.767], [4.148, 8.184, 5.715], [5.887, 1.155, 8.367], [1.2, 8.951, 5.775], [4.926, 4.071, 5.612], [9.696, 1.158, 8.107], [5.078, 9.391, 5.126], [9.873, 4.797, 12.035], [3.259, 3.635, 14.208], [1.77, 10.483, 5.787], [5.759, 2.565, 7.576], [1.465, 5.85, 18.519], [4.349, 2.5, 23.525], [0.348, 9.504, 21.936], [6.849, 4.508, 20.252], [1.646, 7.929, 20.382], [0.375, 9.497, 19.807], [7.014, 7.75, 22.422], [4.103, 5.921, 18.316], [4.351, 5.999, 23.524], [3.205, 0.751, 23.946], [7.232, 2.702, 18.311], [5.648, 7.749, 23.894], [6.765, 7.657, 20.285], [0.35, 6.002, 21.936], [5.599, 9.503, 21.938], [4.445, 2.856, 18.336], [0.396, 4.25, 23.891], [8.124, 2.5, 22.133], [8.127, 6.001, 22.131], [5.118, 9.127, 16.046], [7.754, 5.992, 13.084], [7.578, 1.574, 16.033], [1.907, 2.69, 18.143], [0.356, 2.305, 19.629], [1.499, 0.703, 20.236], [1.071, 8.81, 18.072], [8.455, 4.251, 23.944], [5.432, 6.095, 19.908], [5.596, 2.502, 21.938], [3.207, 7.752, 23.946], [0.754, 1.145, 14.433], [9.639, 2.984, 15.341], [0.345, 2.5, 21.933], [9.6, 2.5, 23.521], [3.204, 4.251, 23.949], [3.445, 8.499, 17.091], [5.646, 4.25, 23.894], [9.603, 9.5, 23.524], [8.954, 5.261, 17.848], [9.6, 6.0, 23.521], [0.398, 0.752, 23.893], [6.207, 5.884, 14.401], [1.764, 4.251, 22.42], [2.877, 9.502, 22.134], [3.517, 1.153, 17.835], [5.599, 6.0, 21.937], [6.943, 4.39, 15.537], [6.626, 0.786, 20.157], [4.34, 4.332, 20.321], [8.457, 0.753, 23.948], [4.351, 9.501, 23.523], [7.014, 0.751, 22.423], [9.643, 10.381, 16.224], [5.586, 9.407, 19.78], [0.906, 2.412, 16.179], [7.945, 1.546, 13.366], [2.874, 2.502, 22.135], [2.878, 6.0, 22.134], [5.857, 2.805, 19.793], [5.647, 0.752, 23.895], [1.763, 0.75, 22.419], [2.674, 7.508, 18.675], [9.96, 2.494, 17.757], [8.126, 9.501, 22.14], [1.765, 7.751, 22.42], [9.564, 0.502, 19.478], [8.456, 7.748, 23.948], [0.398, 7.752, 23.892], [7.013, 4.251, 22.42], [1.575, 3.983, 20.328], [8.279, 3.596, 16.786], [2.935, 4.323, 18.888], [9.84, 5.771, 19.63], [5.913, 7.33, 15.612], [1.606, 9.256, 15.982], [8.036, 9.309, 10.837], [9.556, 3.955, 20.061], [4.841, 0.74, 16.446], [6.655, 9.061, 12.558], [3.977, 5.786, 11.889], [0.909, 8.872, 13.892], [5.315, 0.386, 12.233], [4.266, 7.828, 19.933], [6.367, 9.926, 14.586], [5.813, 1.484, 14.575], [2.511, 0.023, 13.16], [7.904, 0.606, 18.057], [4.016, 0.031, 19.312], [0.053, 9.732, 11.624], [3.772, 2.122, 14.045], [6.34, 9.455, 17.892], [5.42, 7.071, 12.742], [4.442, 4.78, 14.038], [9.063, 0.798, 14.657], [9.594, 7.649, 19.632]]}, "structure_after_r2SCAN": {"cell_angstrom": [10.5, 10.5, 29.0], "elements": "Si O Si O O Si Si O Si O O O O Si O Si O O O O Si O Si O O Si Si Si O O O O Si O O Si O O O Si O O O Si O Si O O O O O O O Si Si O O O O O O O Si Si Si O Si O O Si O O O Hf O O O Hf Hf O Hf O O O O O O O O O O Hf O O O Hf O O O Hf O O O O O Hf O O O Hf O Hf O Hf Hf O Hf O O O O O Hf Hf O Hf Hf O O O Hf O Hf Hf O O Hf O O O Hf O Hf Hf U O Ho O O O Ho Ho O O O O Ho Ho Ho O O O O O O U O", "tags": "00001100011011111111101000011110101011010100110101001100111000000000110012211121221212212221111111212211222122122122121112221111221221122122211111111111111111111111111", "positions_angstrom": [[4.75, 7.036, 8.398], [2.42, 5.132, 5.652], [0.911, 1.338, 5.917], [9.968, 1.146, 5.148], [8.434, 2.943, 10.978], [7.386, 5.664, 9.093], [4.015, 5.354, 6.03], [6.361, 6.863, 8.608], [9.177, 10.267, 5.581], [10.144, 8.384, 9.343], [3.802, 9.404, 14.573], [8.077, 5.046, 7.751], [0.647, 2.578, 11.503], [4.744, 1.213, 11.05], [5.635, 2.626, 11.21], [10.395, 8.678, 12.758], [2.432, 4.18, 10.277], [10.139, 7.264, 12.031], [4.719, 0.8, 9.448], [2.22, 8.583, 9.205], [1.344, 4.628, 9.106], [4.184, 5.686, 7.639], [2.996, 8.238, 10.589], [8.884, 2.545, 7.863], [4.571, 6.675, 5.242], [6.017, 2.934, 6.005], [1.333, 4.062, 6.246], [6.975, 2.89, 10.306], [2.422, 7.127, 11.595], [2.465, 3.64, 15.448], [3.39, 9.58, 11.296], [9.097, 10.41, 7.221], [9.911, 3.547, 11.044], [2.568, 8.235, 5.261], [3.172, 1.751, 11.354], [8.727, 3.839, 6.89], [9.016, 9.137, 13.498], [7.09, 1.549, 9.388], [7.56, 3.459, 5.8], [9.0, 6.155, 11.839], [10.188, 4.301, 6.252], [2.212, 0.513, 16.353], [1.618, 2.688, 5.411], [0.97, 7.788, 8.614], [1.224, 6.202, 8.845], [9.57, 9.6, 10.287], [4.386, 8.223, 7.338], [6.591, 4.374, 9.727], [6.209, 0.022, 7.257], [9.743, 0.586, 9.592], [0.701, 8.116, 7.079], [10.209, 9.089, 5.061], [10.4, 4.077, 9.579], [2.193, 3.041, 11.458], [6.171, 10.5, 5.627], [0.667, 1.459, 7.517], [8.358, 6.156, 10.307], [2.607, 3.937, 12.75], [4.233, 7.248, 9.918], [5.818, 1.536, 5.166], [7.659, 10.104, 5.051], [1.819, 3.884, 7.767], [4.148, 8.184, 5.715], [5.887, 1.155, 8.367], [1.2, 8.951, 5.775], [4.926, 4.071, 5.612], [9.696, 1.158, 8.107], [5.078, 9.391, 5.126], [9.829, 4.775, 12.064], [3.44, 3.557, 14.169], [1.77, 10.483, 5.787], [5.759, 2.565, 7.576], [1.726, 5.653, 18.233], [4.626, 2.292, 23.271], [0.626, 9.295, 21.683], [7.106, 4.283, 20.011], [1.893, 7.681, 20.126], [0.635, 9.281, 19.569], [7.292, 7.542, 22.168], [4.364, 5.691, 18.068], [4.628, 5.79, 23.27], [3.483, 0.542, 23.693], [7.452, 2.534, 18.048], [5.925, 7.54, 23.641], [7.044, 7.448, 20.024], [0.628, 5.794, 21.683], [5.876, 9.294, 21.685], [4.664, 2.608, 18.132], [0.673, 4.042, 23.638], [8.402, 2.292, 21.88], [8.404, 5.792, 21.878], [5.414, 8.985, 15.912], [7.892, 6.36, 12.978], [7.829, 1.451, 15.777], [2.126, 2.42, 17.956], [0.59, 2.088, 19.423], [1.767, 0.492, 19.98], [1.39, 8.646, 17.85], [8.732, 4.042, 23.691], [5.721, 5.874, 19.659], [5.873, 2.293, 21.684], [3.484, 7.543, 23.692], [0.972, 1.145, 14.146], [9.881, 2.879, 15.137], [0.623, 2.291, 21.68], [9.877, 2.291, 23.268], [3.481, 4.043, 23.696], [3.735, 8.247, 16.843], [5.923, 4.041, 23.64], [9.88, 9.291, 23.271], [9.268, 5.091, 17.652], [9.877, 5.791, 23.268], [0.676, 0.543, 23.64], [6.378, 5.801, 14.259], [2.041, 4.042, 22.167], [3.154, 9.293, 21.881], [3.732, 0.918, 17.628], [5.876, 5.791, 21.683], [7.223, 4.29, 15.275], [6.897, 0.586, 19.892], [4.584, 4.131, 20.076], [8.734, 0.544, 23.695], [4.628, 9.292, 23.27], [7.291, 0.542, 22.17], [9.963, 10.41, 16.016], [5.892, 9.195, 19.544], [1.12, 2.21, 16.023], [8.084, 1.344, 13.145], [3.151, 2.293, 21.882], [3.155, 5.791, 21.881], [6.112, 2.594, 19.551], [5.924, 0.544, 23.642], [2.04, 0.541, 22.166], [2.978, 7.299, 18.446], [10.164, 2.32, 17.561], [8.403, 9.292, 21.887], [2.042, 7.542, 22.167], [9.829, 0.298, 19.233], [8.734, 7.539, 23.694], [0.675, 7.543, 23.639], [7.29, 4.042, 22.167], [1.803, 3.835, 20.06], [8.524, 3.478, 16.564], [3.207, 4.093, 18.633], [10.248, 5.572, 19.408], [6.2, 7.167, 15.537], [1.931, 9.004, 15.785], [8.098, 9.276, 10.811], [9.812, 3.792, 19.849], [5.117, 0.578, 16.283], [6.827, 8.852, 12.511], [3.951, 5.781, 11.9], [1.163, 8.835, 13.728], [5.378, 0.308, 12.228], [4.557, 7.601, 19.692], [6.613, 9.766, 14.445], [6.024, 1.308, 14.389], [2.78, 0.025, 13.143], [8.187, 0.478, 17.804], [4.267, -0.29, 19.016], [0.141, 9.754, 11.545], [3.985, 2.06, 13.983], [6.67, 9.305, 17.662], [5.456, 6.982, 12.676], [4.568, 4.737, 13.983], [9.321, 0.721, 14.398], [9.871, 7.435, 19.364]]}, "notes_on_the_results": {"known_limit": "Where our DFT code holds a lanthanide's 4f shell in the core, it uses pslibrary's PAW files with an added f projector. That projector was set by agreement with VASP, so a repeat in VASP isn't wholly independent. "}, "run_times": ["melt and quench of 2 cells with the learned potential PET-MAD, 64 runs (167 atoms): 2,405 to 5,706 s each on 4 vCPUs (AMD EPYC, Intel Xeon).", "r²SCAN relaxation in our DFT code, 128 runs (167 atoms): 357 to 2,439 s each on 16 vCPUs (AMD EPYC, Intel Xeon).", "HSE06 single point in our DFT code, 4 runs (167 atoms): 671 to 1,507 s each on 16 vCPUs (AMD EPYC, Intel Xeon)."]}